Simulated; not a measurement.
{"material": "amorphous SiO₂/largely crystalline HfO₂ with an oxide layer of 50% Ba and 50% In", "family": "dipole layers between amorphous silica and largely crystalline hafnia", "design": {"dopant": "In", "codopant": "Ba", "share": 50}, "added_cations_1e14_per_cm2": {"Ba": 3.63, "In": 3.63}, "method": "Learned potentials made this structure. NEP89 quenched the two films, and PET-MAD relaxed them, and then, with every mass set to 25 u, melted the middle of the stack at 5000 K, held it at 3200 K for 4.5 ps, cooled it to 1400 K in 9 ps and then to 100 K, and relaxed it. r²SCAN at 500 eV (PAW, Γ point, dipole correction) then relaxed it for up to 12 steps, towards 0.12 eV/Å. Atoms tagged 0 stayed where the potentials put them, and those tagged 2 moved as one body. The undoped stacks' and crystalline oxides' values were calculated beforehand in the DFT code, with the same PAW files. A threshold shift is the vacuum step of a blank, which is the same stack with a layer of HfO₂, less this stack's.", "check_against_measurements": "This method missed its check: for six elements, differences between mean shifts were 0.32 V off, where 0.25 was allowed and predicting no change gives 0.44. That supports a large change's direction, and not its size. The other quantities are unchecked. No measured shift was compared for Ba. No measured shift was compared for In.", "limits": "There is no silicon channel, gate metal or fixed charge, and the layer was put at the interface by hand. The potentials have no explicit long-range electrostatics. PET-MAD's energies favour large dipoles more than r²SCAN's do, so it probably exaggerates differences between layers. The slab's free faces can set its gap. The melt's height is fixed by an assumed volume for each oxide, which the added thickness mostly repeats.", "note": "This is one small glass. Its step scatters from glass to glass by 0.6 to 1.2 V, depending on the layer, so only the mean of many is a prediction. A state's shares are as the DFT code divides it among the atoms, and another division would give other shares.", "zero_of_the_shifts": "The blank only adds HfO₂ to HfO₂, which should shift nothing, yet its vacuum step lies 0.26 ± 0.05 V from that of the stack with no layer, for an unknown cause. So the zero of these shifts is unsure by about that much, and those from the blank were mostly more negative than the measured ones.", "threshold_shift_of_all_cells_V": {"mean": -0.942, "standard_error": 0.076, "cells": 127, "mean_from_the_stack_with_no_layer": -0.672}, "r2SCAN": {"vacuum_step_hafnia_less_silica_eV": -0.573, "slab_gap_eV": 3.104, "highest_filled_state_shares": {"O": 0.95, "Si": 0.01, "Hf": 0.0, "In": 0.02, "Ba": 0.02}, "lowest_empty_state_shares": {"O": 0.58, "Si": 0.01, "Hf": 0.08, "In": 0.3, "Ba": 0.03}, "threshold_shift_V": -1.104, "largest_force_left_eV_per_angstrom": 0.07, "dopants": {"Ba": {"effective_coordination_number": 4.89, "oxygen_bond_angstrom": 2.735, "share_of_its_oxygens_on_Si": 0.62, "share_of_its_oxygens_on_Hf": 0.31}, "In": {"effective_coordination_number": 4.59, "oxygen_bond_angstrom": 2.116, "share_of_its_oxygens_on_Si": 0.12, "share_of_its_oxygens_on_Hf": 0.76}}, "Si_O_Si_bridges": 45, "oxygens_on_one_Si": 6, "O_O_bonds": 0}, "structure_from_the_learned_potentials": {"cell_angstrom": [10.5, 10.5, 29.0], "elements": "O O O O Si O O Si Si Si O O Si O O O O Si Si O O O O O Si Si O Si O O O O O Si Si Si O Si Si Si Si O O O O O O Si O O O O O O O O O O Si Si Si O O Si O O Si O O O Si O O O Hf O O Hf O O O Hf O O Hf O Hf Hf O O O O Hf Hf Hf O O O Hf Hf O O O O O O O Hf Hf Hf Hf O O Hf Hf O O O O Hf O O Hf Hf O Hf O Hf O O O Hf O O O O O O Hf O O O O O In O O Ba O O Ba O Ba In In O O O Ba In O O", "tags": "010010111110011101101110100110101000000001110010011010100001000001101110212112121222212221121112211222222211111112221111121121121212121222221211111111111111111111", "positions_angstrom": [[6.782, 2.084, 7.277], [8.957, 8.33, 10.561], [2.41, 1.189, 8.075], [6.141, 0.869, 5.038], [0.579, 6.179, 12.172], [6.708, 7.78, 6.306], [4.927, 7.87, 11.671], [9.523, 2.3, 11.034], [10.104, 5.03, 9.562], [5.831, 8.809, 12.645], [2.554, 3.564, 12.08], [4.824, 8.987, 5.159], [7.979, 6.825, 6.724], [4.629, 1.98, 11.582], [4.577, 6.003, 9.831], [0.645, 5.814, 10.564], [10.348, 5.186, 7.959], [2.751, 0.341, 9.416], [8.233, 7.244, 9.599], [9.706, 1.882, 7.68], [2.319, 1.438, 10.557], [4.192, 10.377, 10.011], [8.68, 5.722, 9.915], [5.014, 4.557, 7.475], [5.316, 0.716, 10.844], [10.426, 5.354, 6.344], [1.465, 5.712, 5.892], [1.164, 3.222, 12.938], [2.035, 9.408, 9.19], [2.702, 5.34, 8.17], [8.257, 2.549, 11.964], [10.083, 3.88, 5.788], [0.28, 2.118, 12.119], [9.359, 0.531, 8.514], [7.016, 2.098, 5.665], [4.957, 0.007, 5.766], [5.346, 5.989, 5.216], [6.513, 0.741, 8.134], [1.21, 9.049, 7.798], [5.143, 7.518, 5.826], [9.977, 2.309, 6.134], [6.684, 7.29, 9.959], [9.602, 6.864, 12.592], [0.438, 4.71, 12.981], [9.336, 6.486, 5.849], [7.905, 10.429, 8.153], [10.003, 3.502, 10.036], [2.366, 6.455, 7.043], [0.948, 1.643, 5.799], [6.008, 10.305, 11.988], [6.285, 1.2, 9.662], [7.331, 5.355, 6.913], [9.715, 9.598, 12.764], [8.602, 1.874, 5.325], [3.801, 3.537, 9.652], [1.222, 7.476, 7.588], [6.362, 3.542, 5.264], [3.753, 7.246, 6.689], [2.174, 0.802, 6.479], [5.614, 6.557, 10.937], [5.979, 4.816, 6.194], [10.334, 9.829, 8.073], [5.356, 10.391, 7.363], [4.13, 4.898, 8.791], [1.809, 9.721, 6.45], [1.756, 7.117, 12.663], [3.318, 2.709, 10.945], [3.577, 0.885, 5.658], [9.486, 0.959, 10.078], [5.977, 5.554, 12.108], [8.942, 8.341, 12.199], [8.545, 7.534, 8.044], [7.701, 5.658, 22.136], [9.75, 1.615, 20.297], [2.449, 6.777, 22.432], [9.444, 4.198, 19.891], [7.872, 1.553, 18.381], [9.451, 1.525, 22.434], [0.645, 9.4, 18.225], [7.699, 8.184, 21.944], [2.758, 4.381, 19.414], [4.199, 4.193, 23.532], [4.191, 2.936, 21.949], [5.949, 8.149, 23.895], [2.449, 1.528, 22.434], [9.46, 6.903, 20.148], [5.951, 6.775, 22.427], [4.198, 9.442, 23.53], [2.452, 5.343, 23.962], [8.066, 9.547, 18.11], [4.512, 1.147, 14.817], [0.696, 8.183, 21.946], [7.578, 8.353, 19.869], [0.679, 8.228, 16.5], [4.12, 2.723, 19.73], [5.952, 5.341, 23.956], [0.697, 2.934, 21.951], [2.197, 9.315, 15.573], [6.228, 0.41, 18.402], [5.95, 1.526, 22.432], [9.45, 2.898, 23.904], [2.447, 8.15, 23.902], [5.949, 0.09, 23.959], [2.45, 0.092, 23.96], [4.199, 0.411, 22.14], [7.699, 2.933, 21.948], [5.42, 4.352, 19.401], [9.332, 5.69, 18.409], [9.594, 0.36, 18.727], [0.631, 3.021, 19.668], [4.216, 6.026, 19.87], [0.399, 1.8, 18.0], [4.992, 8.753, 14.003], [0.699, 9.439, 23.531], [7.7, 9.438, 23.529], [9.45, 0.088, 23.961], [6.644, 6.777, 15.787], [1.897, 6.61, 15.943], [0.818, 6.865, 18.284], [7.903, 8.194, 16.539], [2.464, 7.048, 20.312], [7.7, 0.409, 22.142], [2.182, 5.436, 17.498], [6.101, 5.524, 17.233], [9.449, 8.147, 23.898], [0.608, 8.127, 19.856], [2.485, 3.712, 16.534], [7.701, 4.192, 23.529], [7.49, 7.062, 18.263], [9.449, 5.341, 23.958], [4.592, 1.71, 17.98], [0.7, 4.19, 23.535], [2.363, 1.87, 20.26], [5.948, 2.901, 23.9], [4.171, 6.248, 17.869], [0.7, 0.407, 22.141], [0.702, 5.656, 22.142], [2.448, 2.9, 23.906], [9.452, 6.774, 22.429], [4.191, 8.186, 21.946], [6.082, 9.606, 19.816], [4.199, 5.66, 22.141], [5.91, 1.803, 20.244], [9.517, 9.221, 15.757], [7.532, 3.243, 19.715], [1.552, 2.542, 14.326], [7.393, 8.309, 12.823], [1.647, 9.971, 13.016], [9.465, 9.422, 20.185], [5.946, 6.894, 20.349], [3.813, 6.222, 13.945], [0.375, 4.407, 17.817], [8.015, 4.758, 13.606], [4.168, 2.648, 16.054], [4.22, 9.812, 15.636], [5.974, 9.7, 16.73], [5.349, 4.328, 15.873], [7.725, 4.516, 17.891], [8.196, 0.9, 14.046], [0.44, 2.912, 16.145], [9.446, 6.854, 16.619], [9.206, 2.88, 15.122]]}, "structure_after_r2SCAN": {"cell_angstrom": [10.5, 10.5, 29.0], "elements": "O O O O Si O O Si Si Si O O Si O O O O Si Si O O O O O Si Si O Si O O O O O Si Si Si O Si Si Si Si O O O O O O Si O O O O O O O O O O Si Si Si O O Si O O Si O O O Si O O O Hf O O Hf O O O Hf O O Hf O Hf Hf O O O O Hf Hf Hf O O O Hf Hf O O O O O O O Hf Hf Hf Hf O O Hf Hf O O O O Hf O O Hf Hf O Hf O Hf O O O Hf O O O O O O Hf O O O O O In O O Ba O O Ba O Ba In In O O O Ba In O O", "tags": "010010111110011101101110100110101000000001110010011010100001000001101110212112121222212221121112211222222211111112221111121121121212121222221211111111111111111111", "positions_angstrom": [[6.782, 2.084, 7.277], [8.944, 8.345, 10.513], [2.41, 1.189, 8.075], [6.141, 0.869, 5.038], [0.617, 6.222, 12.128], [6.708, 7.78, 6.306], [4.984, 7.937, 11.593], [9.524, 2.327, 10.997], [10.106, 5.044, 9.556], [5.892, 8.84, 12.598], [2.544, 3.624, 11.972], [4.824, 8.987, 5.159], [7.979, 6.825, 6.724], [4.625, 2.01, 11.566], [4.538, 6.006, 9.838], [0.655, 5.842, 10.524], [10.348, 5.186, 7.959], [2.763, 0.341, 9.409], [8.229, 7.236, 9.585], [9.706, 1.882, 7.68], [2.318, 1.442, 10.54], [4.198, 10.392, 10.025], [8.676, 5.719, 9.918], [5.014, 4.557, 7.475], [5.327, 0.749, 10.843], [10.426, 5.354, 6.344], [1.465, 5.712, 5.892], [1.183, 3.268, 12.861], [2.052, 9.408, 9.179], [2.702, 5.34, 8.17], [8.248, 2.593, 11.897], [10.083, 3.88, 5.788], [0.276, 2.158, 12.08], [9.359, 0.531, 8.514], [7.016, 2.098, 5.665], [4.957, 0.007, 5.766], [5.346, 5.989, 5.216], [6.513, 0.741, 8.134], [1.21, 9.049, 7.798], [5.143, 7.518, 5.826], [9.977, 2.309, 6.134], [6.665, 7.277, 9.854], [9.649, 6.911, 12.547], [0.477, 4.759, 12.94], [9.336, 6.486, 5.849], [7.905, 10.429, 8.153], [10.031, 3.509, 9.995], [2.366, 6.455, 7.043], [0.948, 1.643, 5.799], [6.043, 10.348, 11.969], [6.278, 1.227, 9.648], [7.331, 5.355, 6.913], [9.799, 9.646, 12.643], [8.602, 1.874, 5.325], [3.825, 3.507, 9.594], [1.222, 7.476, 7.588], [6.362, 3.542, 5.264], [3.753, 7.246, 6.689], [2.174, 0.802, 6.479], [5.618, 6.594, 10.883], [5.979, 4.816, 6.194], [10.334, 9.829, 8.073], [5.356, 10.391, 7.363], [4.13, 4.898, 8.791], [1.809, 9.721, 6.45], [1.808, 7.164, 12.567], [3.32, 2.718, 10.898], [3.577, 0.885, 5.658], [9.492, 0.968, 10.068], [6.004, 5.613, 12.06], [8.999, 8.384, 12.145], [8.545, 7.534, 8.044], [7.875, 5.877, 21.87], [9.896, 1.816, 20.038], [2.623, 6.996, 22.167], [9.624, 4.396, 19.666], [8.036, 1.702, 18.111], [9.625, 1.744, 22.168], [0.774, 9.557, 17.962], [7.873, 8.403, 21.678], [2.922, 4.571, 19.189], [4.373, 4.412, 23.267], [4.365, 3.156, 21.684], [6.124, 8.368, 23.63], [2.623, 1.747, 22.168], [9.619, 7.104, 19.901], [6.125, 6.994, 22.162], [4.372, 9.661, 23.264], [2.626, 5.562, 23.696], [8.221, 9.691, 17.854], [4.559, 1.223, 14.604], [0.87, 8.402, 21.68], [7.74, 8.527, 19.61], [0.778, 8.354, 16.263], [4.292, 2.919, 19.476], [6.126, 5.56, 23.69], [0.871, 3.153, 21.685], [2.282, 9.449, 15.365], [6.385, 0.569, 18.148], [6.124, 1.745, 22.166], [9.624, 3.117, 23.638], [2.621, 8.369, 23.636], [6.123, 0.309, 23.693], [2.624, 0.311, 23.694], [4.373, 0.63, 21.874], [7.873, 3.153, 21.682], [5.581, 4.557, 19.084], [9.483, 5.86, 18.183], [9.75, 0.519, 18.483], [0.806, 3.197, 19.431], [4.38, 6.233, 19.614], [0.586, 1.938, 17.781], [5.041, 8.754, 13.941], [0.873, 9.658, 23.265], [7.874, 9.657, 23.263], [9.624, 0.307, 23.695], [6.795, 6.838, 15.568], [2.007, 6.744, 15.713], [0.943, 7.022, 18.045], [8.011, 8.292, 16.302], [2.633, 7.251, 20.026], [7.874, 0.628, 21.876], [2.331, 5.612, 17.284], [6.241, 5.596, 17.026], [9.623, 8.366, 23.633], [0.771, 8.314, 19.599], [2.656, 3.927, 16.275], [7.875, 4.411, 23.263], [7.646, 7.186, 18.03], [9.623, 5.56, 23.692], [4.726, 1.852, 17.744], [0.874, 4.409, 23.269], [2.54, 2.058, 20.001], [6.123, 3.12, 23.634], [4.324, 6.412, 17.602], [0.874, 0.626, 21.875], [0.876, 5.875, 21.876], [2.622, 3.12, 23.64], [9.626, 6.994, 22.163], [4.365, 8.405, 21.68], [6.26, 9.804, 19.584], [4.373, 5.879, 21.875], [6.088, 2.008, 19.979], [9.615, 9.334, 15.515], [7.742, 3.386, 19.458], [1.646, 2.564, 14.212], [7.457, 8.363, 12.78], [1.754, 9.994, 12.844], [9.629, 9.619, 19.946], [6.109, 7.094, 20.078], [3.884, 6.245, 13.848], [0.538, 4.556, 17.596], [8.021, 4.815, 13.592], [4.264, 2.753, 15.818], [4.3, 9.92, 15.494], [6.103, 9.828, 16.507], [5.547, 4.373, 15.654], [7.911, 4.64, 17.643], [8.344, 0.951, 13.97], [0.562, 3.066, 15.974], [9.576, 6.96, 16.36], [9.318, 2.978, 14.972]]}, "run_times": ["melt and quench of 2 cells with the learned potential PET-MAD, 64 runs (162 atoms): 2,210 to 11,181 s each on 4 vCPUs (AMD EPYC, Intel Xeon).", "r²SCAN relaxation, 127 runs (162 atoms): 112 to 1,257 s each on 16 vCPUs (AMD EPYC, Intel Xeon).", "HSE06 single point, 4 runs (162 atoms): 539 to 985 s each on 16 vCPUs (AMD EPYC, Intel Xeon)."]}